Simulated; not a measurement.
{"conductor": "Ir (fcc)", "boundary": "Σ53 (720)[001] symmetric tilt boundary", "disorientation_deg": 31.9, "series": ["The resistance of grain boundaries in Ir (fcc): symmetric tilt about [001]", "The resistance of the Σ53 (720)[001] symmetric tilt boundary in cubic conductors"], "method": "Landauer transmission at zero bias between two semi-infinite perfect crystals, from plane-wave PAW DFT in our DFT code, in r²SCAN, PBEsol, LAK (the meta-GGA of Lebeda, Aschebrock and Kümmel) and PBEsol+SOC (with spin–orbit coupling), all on one structure. The junction's potential comes from a slab of 179 atoms, with about 15 Å or more of each crystal, k-points that span 38 Å or more, a Gaussian smearing of 0.1 eV and no search for lower electronic states. Each crystal's potential comes from a bulk run of its own. The plane waves fade out smoothly around 570 eV in r²SCAN, 330 eV in PBEsol, 570 eV in LAK and 330 eV in PBEsol+SOC. The conductance per area, G, is averaged over the electrons' energies at 300 K, with the atoms at rest, and is summed over 321 inequivalent k-points in r²SCAN, which the program refined. With G₁ and G₂ the perfect crystals' ballistic conductances, the specific resistance is 1/G − (1/G₁ + 1/G₂)/2, a formula that takes the arriving electrons' directions to be randomised. 1 fΩ m² is 10⁻¹⁵ Ω m². In r²SCAN, PBEsol, LAK and PBEsol+SOC we left out the program's second self-consistent run, at 300 K and on refined k-points.", "structure_found_by": "The clean boundary is flat, ordered and at 0 K. 1,758 trials on interatomic potentials, ranked by the learned potential PET-MAD, proposed its forms. r²SCAN relaxed the best in a periodic bicrystal, whose boundaries are about 12 Å apart, and this is the lowest that ended soundly, or the simplest that ties with it. It was then set between two perfect crystals at r²SCAN's lattice, which were held at the offset of that bicrystal's grains, and r²SCAN relaxed the 18 Å between them again, in a slab with about 7 Å or more of each.", "tests": "On 15 ordered grain boundaries in 11 conductors, 25 Å of each crystal in the slab changed the resistance by at most 0.5%. Relaxing a region about 10 Å thicker around each of those boundaries changed its resistance by at most 2%. As a second code, SIESTA with TBtrans repeated 200 of our smaller ordered boundaries in PBEsol, on the same structures and by the same formula. Of those, 95 had a guest, and 183 were drawn at random. It gave no result on 2 more. Our DFT code's whole resistance differed from SIESTA's by a median 1.3%, and by at most 20%.", "lab_check": "This method missed its lab check. As a share of what measured polycrystals show for each boundary crossed, which is itself uncertain by up to twofold, the median resistance of clean coincidence boundaries was about 90% in Al, 20% in Cu and 20% in Ni. Against less certain measurements it was about 50% in Au and 80% in Mo. Aluminium's coherent twin resisted 9 times as much as in its one measurement, in each of two programs. Earlier studies by this method missed too, as real boundaries in bulk metals resisted more than the calculated ones.", "doubts": ["Some of these results are doubtful; see the notes after them."], "results": {"r²SCAN": {"specific_resistance_fOhm_m2": 0.808, "conductance_per_fOhm_m2": 0.7701, "perfect_crystal's_ballistic_conductance_per_fOhm_m2": 2.04, "percent_of_channels_reflected": 62.2, "program's_estimate_of_the_k_sum's_error_in_the_conductance_percent": 0.9}, "PBEsol": {"specific_resistance_fOhm_m2": 0.801, "conductance_per_fOhm_m2": 0.7763, "perfect_crystal's_ballistic_conductance_per_fOhm_m2": 2.05, "percent_of_channels_reflected": 62.2, "program's_estimate_of_the_k_sum's_error_in_the_conductance_percent": 0.9}, "LAK": {"specific_resistance_fOhm_m2": 0.844, "conductance_per_fOhm_m2": 0.7454, "perfect_crystal's_ballistic_conductance_per_fOhm_m2": 2.01, "percent_of_channels_reflected": 62.9, "program's_estimate_of_the_k_sum's_error_in_the_conductance_percent": 0.9}, "PBEsol+SOC": {"specific_resistance_fOhm_m2": 0.831, "conductance_per_fOhm_m2": 0.7424, "perfect_crystal's_ballistic_conductance_per_fOhm_m2": 1.94, "percent_of_channels_reflected": 61.7, "program's_estimate_of_the_k_sum's_error_in_the_conductance_percent": 0.9}}, "range_across_methods_as_percent_of_their_mean": 5.3, "resistivity_that_one_such_boundary_across_a_line_every_10_nm_would_add_uOhm_cm": {"r²SCAN": 8.08, "PBEsol": 8.01, "LAK": 8.44, "PBEsol+SOC": 8.31}, "copper_calculated_likewise": {"boundary": "Σ53 (720)[001] symmetric tilt boundary", "specific_resistance_fOhm_m2": {"r²SCAN": 0.139, "PBEsol": 0.138, "LAK": 0.143}, "this_boundary's_over_that": {"r²SCAN": 5.8, "PBEsol": 5.8, "LAK": 5.9}}, "the_boundary": {"about": "In r²SCAN, for the clean boundary in the periodic bicrystal. A bond joins atoms within 3.28 Å. An atom is disturbed if its neighbours lie, as a root mean square, over a tenth of the shortest bond from their places in either grain.", "lattice_constants_A": [3.845, 3.845, 3.845], "energy_J_m2": 1.99, "excess_volume_A3_per_A2": 0.43, "repeat's_area_A2": 53.8, "the_boundary's_plane_is": "no mirror or glide plane", "disturbed_atoms_per_nm2": 33.4, "net_bonds_missing_per_nm2": 31.6, "shortest_distances_A": {"bicrystal": {"Ir–Ir": 2.34}, "bulk": {"Ir–Ir": 2.72}}}, "its_electrons": {"method": "r²SCAN", "percent_reflected_at_0.15_eV_below_the_Fermi_level_at_it_and_0.15_eV_above": [62, 62, 61], "least_and_most_Bader_charge_e": {"between_the_crystals": {"Ir": [-0.07, 0.05]}, "in_the_lower_crystal": {"Ir": 0.0}}}, "structure": {"repeat_in_the_plane_A": [[3.845, 0.0, 0.0], [1.9225, 13.9959, 0.0]], "lower_crystal": {"fills_the_heights_below_A": 3.052, "vectors_A": [[-3.845, 0.0, 0.0], [-1.9225, -13.9959, 0.0], [0.0, 6.0737, 0.2641]], "atoms_A": [["Ir", 1.922, 6.272, 5.825]]}, "atoms_between_A": [["Ir", 1.922, 1.52, 3.188], ["Ir", 1.922, 7.596, 3.454], ["Ir", 1.922, 13.659, 3.707], ["Ir", 3.845, 5.751, 3.981], ["Ir", 3.845, 11.809, 4.248], ["Ir", 1.922, 3.901, 4.495], ["Ir", 1.922, 9.953, 4.785], ["Ir", 3.845, 2.041, 5.024], ["Ir", 3.845, 8.122, 5.315], ["Ir", 1.922, 0.194, 5.541], ["Ir", 1.922, 6.291, 5.812], ["Ir", 1.922, 12.321, 6.088], ["Ir", 3.845, 4.434, 6.36], ["Ir", 3.845, 10.477, 6.647], ["Ir", 1.922, 2.577, 6.85], ["Ir", 1.922, 8.64, 7.199], ["Ir", 3.845, 0.714, 7.382], ["Ir", 3.845, 6.808, 7.693], ["Ir", 3.845, 12.866, 7.894], ["Ir", 1.922, 5.031, 8.192], ["Ir", 1.922, 11.015, 8.488], ["Ir", 3.845, 3.111, 8.675], ["Ir", 3.845, 9.14, 9.108], ["Ir", 1.922, 1.24, 9.228], ["Ir", 1.922, 7.346, 9.634], ["Ir", 1.922, 13.397, 9.752], ["Ir", 3.845, 5.448, 10.083], ["Ir", 3.845, 11.534, 10.219], ["Ir", 1.922, 3.636, 10.329], ["Ir", 1.922, 9.7, 10.959], ["Ir", 3.845, 1.744, 11.116], ["Ir", 3.845, 7.729, 11.471], ["Ir", 3.845, 13.844, 11.47], ["Ir", 1.922, 3.11, 12.61], ["Ir", 3.845, 11.071, 12.654], ["Ir", 3.845, 5.105, 12.799], ["Ir", 1.922, 13.009, 13.166], ["Ir", 1.922, 6.978, 13.308], ["Ir", 1.922, 0.821, 13.804], ["Ir", 3.845, 8.778, 13.895], ["Ir", 3.845, 2.711, 14.24], ["Ir", 1.922, 10.649, 14.407], ["Ir", 1.922, 4.631, 14.677], ["Ir", 3.845, 12.439, 14.984], ["Ir", 3.845, 6.418, 15.175], ["Ir", 3.845, 0.33, 15.547], ["Ir", 1.922, 8.27, 15.696], ["Ir", 1.922, 2.211, 16.085], ["Ir", 3.845, 10.093, 16.293], ["Ir", 3.845, 4.036, 16.556], ["Ir", 1.922, 11.931, 16.832], ["Ir", 1.922, 5.891, 17.081], ["Ir", 3.845, 13.795, 17.357], ["Ir", 3.845, 7.725, 17.568], ["Ir", 3.845, 1.645, 17.897], ["Ir", 1.922, 9.555, 18.119], ["Ir", 1.922, 3.513, 18.427], ["Ir", 3.845, 11.418, 18.676], ["Ir", 3.845, 5.355, 18.912], ["Ir", 1.922, 13.255, 19.204], ["Ir", 1.922, 7.198, 19.463], ["Ir", 1.922, 1.123, 19.735], ["Ir", 3.845, 9.043, 19.978], ["Ir", 3.845, 2.972, 20.252], ["Ir", 1.922, 10.884, 20.504]], "upper_crystal": {"fills_the_heights_above_A": 20.651, "vectors_A": [[3.845, 0.0, 0.0], [1.9225, 13.9959, 0.0], [0.0, -6.0737, 0.2641]], "atoms_A": [["Ir", 3.845, 7.724, 17.614]]}}, "notes_on_the_results": {"doubts": ["In the transmission's longer slab r²SCAN leaves a force of 0.19 eV/Å on a relaxed atom."]}, "run_times": ["r²SCAN relaxation between two leads, in our DFT code (119 atoms): 19 s on one H200.", "r²SCAN transmission in our DFT code (179 atoms): 3,729 s on 32 vCPUs (Intel Xeon).", "PBEsol transmission in our DFT code (179 atoms): 6,141 s on 32 vCPUs (Intel Xeon).", "LAK transmission in our DFT code (179 atoms): 2,252 s on 32 vCPUs (AMD EPYC).", "PBEsol+SOC transmission in our DFT code, in which at least one calculation stopped for want of memory: 1,114 s on 32 vCPUs (AMD EPYC).", "PBEsol+SOC transmission in our DFT code (179 atoms): 1,656 s on one H100."]}